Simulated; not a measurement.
{"material": "amorphous Si₆₀H₂₇C₁₃ at 1.908 g/cm³", "nominal_atomic_percent": {"C": 13.0, "H": 27.0, "Si": 60.0}, "how_its_cells_were_made": "Learned potentials (NEPs) cooled 6 melts of about 123 atoms (starting temperature 2700 to 3200 K) at 5.9 to 110 K/ps, at the stated density. Of several coolings of each, the amorphous one of lowest energy was annealed by the learned potential PET-MAD. The amorphous ones were 6 from NEP89. VASP, in r²SCAN+rVV10 without spin, then relaxed each glass's atoms at 0 K. Springs hindered gas molecules from forming while it was hot. The density is an input. So fast a quench leaves far more dangling bonds than a real film has, and the composition may really crystallise or unmix.", "caution": "Some of these results are doubtful; see the notes after them.", "remarks": ["Some of these results are doubtful; see the notes after them."], "cells": 6, "density": {"method": "It's an input.", "g_per_cm3": 1.91}, "pressure": {"method": "The static pressure at that density, in r²SCAN+rVV10 by our DFT code.", "known_error": "It was within 1.5 GPa of VASP's in 19 films. It depends on the quench, and isn't a prediction of a deposited film's stress.", "gpa": -1.4}, "thermal_conductivity": {"method": "Calculated by the harmonic theory of Allen and Feldman, in r²SCAN+rVV10 without spin, by our plane-wave PAW DFT code. That relaxed each cell's atoms again at its volume, to 0.003 eV/Å, and found its force constants by perturbation theory, at 500 eV and the k-point (¼, ¼, ¼). They were interpolated to 4×4×4 wavevectors, with the long-ranged forces of the Born charges. Those forces are left out in cells 1, 2, 5 and 6, and the levels there are smeared by 0.05 eV. A mode's diffusivity sums its couplings to the others by the heat flux, and we gave that sum's delta function a Gaussian's standard deviation of 1.1 meV, which is four spacings of the lower half of the modes. The modes have Bose–Einstein statistics, and the structure is frozen at every temperature. Anharmonicity, the long free paths of sound waves, any electrons' heat and a film's interfaces are left out.", "known_error": "It failed its check, and can read far too low. For 17 films of silicon nitride, silicon and carbon at room temperature, it gave a median 0.7 of the measured value, and 0.4 to 1.0 for eight in ten. It told them apart no better than one constant does. Hydrogenated silicon came out at a third of the measured value, and a bulk diamond-like carbon at under a tenth. Three carbon films read 0.8 to 1.5 at room temperature, and 0.4 to 0.9 at 100 K.", "numerical_tests": "In tests on ten networks' cells, more k-points moved the value at 300 K by 1% or less, and the Born charges' forces by up to 3%. Twice the atoms raised silicon's by 11%. VASP's force constants, with our own sum, agreed within about 1% in one cell.", "cautions": ["Some of these results are doubtful; see the notes after them."], "at_300_k_w_per_m_k": 0.517, "its_standard_error_over_the_cells": 0.005, "by_cell_at_300_k_w_per_m_k": {"1": 0.528, "2": 0.518, "3": 0.504, "4": 0.534, "5": 0.508, "6": 0.507}, "thermal_diffusivity_at_300_k_mm2_per_s": 0.32, "by_temperature_w_per_m_k": {"100 K": 0.319, "150 K": 0.412, "200 K": 0.465, "250 K": 0.497, "300 K": 0.517, "400 K": 0.539, "500 K": 0.55, "600 K": 0.557}, "notes_on_the_results": {"cautions": ["In cells 2, 4, 5 and 6, halving or doubling the Gaussian changes the value at 100 K by 10 to 13%.", "Cell 5: Its response to a field was very uneven, or off by over 10% by the program's estimate, so it was run again without the field."]}}, "minimum_thermal_conductivity": {"method": "Cahill and Pohl's formula, for comparison, with the speeds of sound from Voigt's averages of VASP's r²SCAN+rVV10 elastic constants. For those a learned potential proposed how the ions follow a strain.", "known_error": "For 17 films, the value at 300 K was a median 0.75 of the measured one, and 0.55 to 1.5 for eight in ten. It told them apart no better than one constant does.", "longitudinal_and_transverse_speeds_km_per_s": [6.59, 3.96], "at_300_k_w_per_m_k": 1.1, "at_high_temperature_w_per_m_k": 1.3}, "thermodynamics": {"method": "Our harmonic sums over the same r²SCAN+rVV10 modes of our DFT code, at constant volume.", "known_error": "They weren't checked against measurements. They leave out anharmonicity, expansion, the glass transition and the configurational entropy.", "heat_capacity_j_per_g_k": {"100 K": 0.339, "150 K": 0.521, "200 K": 0.661, "250 K": 0.767, "300 K": 0.846, "400 K": 0.957, "500 K": 1.03, "600 K": 1.08}, "vibrational_entropy_at_300_k_j_per_k_and_mole_of_atoms": 16.0, "zero_point_energy_mev_per_atom": 123.0}, "vibrations": {"method": "Our sums over the same harmonic r²SCAN+rVV10 modes and Allen–Feldman diffusivities of our DFT code, with the cells pooled. A participation ratio is 1 where all atoms share a mode's energy equally.", "known_error": "They weren't checked against measurements. In four cells of various glasses, VASP's wavenumbers agreed within about 5 cm⁻¹ (root mean square). So small a cell describes the lowest band poorly, and overstates a localised mode's participation ratio.", "columns": ["per cent of the modes", "their mean diffusivity in mm²/s", "per cent of the conductivity at 300 K", "their mean participation ratio at Γ", "per cent of the infrared intensity at Γ, by the Born charges of cells 3 and 4"], "by_wavenumber_per_cm": {"0 to 200": [24.4, 0.545, 63.6, 0.38, 2.8], "200 to 400": [23.7, 0.298, 29.6, 0.33, 5.8], "400 to 600": [21.5, 0.085, 6.2, 0.19, 15.2], "600 to 800": [9.5, 0.022, 0.5, 0.05, 39.2], "800 to 1000": [3.8, 0.005, 0.0, 0.03, 10.0], "1000 to 1200": [2.2, 0.002, 0.0, 0.03, 2.4], "1200 to 1400": [3.1, 0.001, 0.0, 0.03, 1.3], "1400 to 1600": [2.7, 0.004, 0.0, 0.03, 1.5], "1600 to 1800": [0.2, 0.0, 0.0, 0.02, 2.9], "2000 to 2200": [2.4, 0.001, 0.0, 0.01, 14.4], "2200 to 2400": [0.3, 0.001, 0.0, 0.01, 1.5], "2800 to 3000": [1.8, 0.0, 0.0, 0.02, 1.6], "3000 to 3200": [4.5, 0.001, 0.0, 0.02, 1.3]}}, "notes_on_the_results": {"caution": ["Some or all of this glass's cells have partly unmixed, into domains about as wide as a cell. So the values can depend on the cell's size, and needn't be a uniform glass's."], "remarks": ["The cells together hold free molecules, which a real film might lose: 7 CH4."]}, "run_times": ["r²SCAN+rVV10 relaxation, perturbation theory and Allen–Feldman sums in our DFT code, 4 runs (120 to 125 atoms): 1,425 to 2,035 s each on 16 vCPUs (AMD EPYC).", "r²SCAN+rVV10 relaxation, perturbation theory with a field and Allen–Feldman sums in our DFT code, 3 runs (120 to 125 atoms): 1,775 to 2,118 s each on 16 vCPUs (AMD EPYC)."]}